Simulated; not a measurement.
{"formula": "AuS", "space_group": "C2/m", "property": "band gap under pressure", "method": {"name": "r²SCAN+rVV10, from cells of slightly less and more volume with the shape and atoms relaxed, at 0 K", "program": "dft", "known_error": "In our tests of r²SCAN on nine mostly stiff crystals without moments, the gap's dE/d ln V was on average 1.0 eV from the measured one and its dE/dP 7 meV per GPa, though a soft crystal's error per GPa can be many times that."}, "notes": ["Its molecules, chains or layers are only weakly bound to one another, so the modulus, and any slope per GPa, is rough.", "The slopes leave out spin–orbit coupling, which can change them."], "caution": "The crystal's structure or ground state is in some doubt; see the notes after the results.", "structure": {"cell": {"a": 8.185, "b": 3.503, "c": 6.198, "beta": 103.95}, "sites": [["Au", "2a", 0, 0, 0], ["Au", "2d", 0, 0.5, 0.5], ["S", "4i", 0.1454, 0, 0.7252]], "relaxed_in": "r²SCAN+rVV10", "starting_structure": "a calculated one from the Open Quantum Materials Database"}, "values": {"gap_slope_with_pressure_meV_per_GPa": -134, "gap_slope_with_log_volume_eV": 3.72, "least_direct_gap_slope_with_log_volume_eV": 4.25, "hydrostatic_bulk_modulus_GPa": 27.7}, "ground_state": {"method": "r²SCAN+rVV10", "program": "dft", "energy_above_hull_meV_per_atom": 0, "band_gap_eV": 0.56, "band_gap_with_spin_orbit_eV": 0.55, "magnetic_order": "none"}, "notes_on_the_results": {"notes": ["With 2% less and more volume (steps of 0.02 in ln V), and the shape and atoms relaxed, the pressure changes by +0.60 and −0.51 GPa, which is a bulk modulus of 27.7 GPa. Each 1% of volume changes a by 0.77%, b by 0.06% and c by 0.07%, and the angles too.", "The r²SCAN+rVV10 gap changes by −76 meV when squeezed and by +73 meV when stretched, so dE/d ln V is 3.72 eV and dE/dP is −134.1 meV per GPa.", "The least direct gap changes by −88 meV when squeezed and by +82 meV when stretched, so its dE/d ln V is 4.25 eV and its dE/dP is −153.2 meV per GPa.", "The remaining notes are on the crystal's structure and ground state.", "At its size, the gap in r²SCAN+rVV10 is typically 20 to 40% too narrow, by our tests, and can be under half the real one."]}, "run_times": {"this_property": ["r²SCAN+rVV10 relaxation in a fixed cell, 9 runs (4 atoms, 480 k-points): from 6 s (2 steps) to 11 s (3 steps) on 16 vCPUs (AMD EPYC), summing to 77 s.", "r²SCAN+rVV10 single point with band energies, 3 runs (4 atoms): from 9 s (288 k-points, bands at 93 k-points) to 9 s (240 k-points, bands at 90 k-points) on 4 vCPUs (AMD EPYC), summing to 27 s.", "Together these used 22 vCPU-minutes."]}}